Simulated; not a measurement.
{"material": "amorphous SiO₂/largely crystalline HfO₂ with an oxide layer of 75% W and 25% Yb", "family": "dipole layers between amorphous silica and largely crystalline hafnia", "design": {"dopant": "W", "codopant": "Yb", "share": 25}, "added_cations_1e14_per_cm2": {"W": 5.44, "Yb": 1.81}, "method": "Learned potentials made this structure. NEP89 quenched the two films, and PET-MAD relaxed them, and then, with every mass set to 25 u, melted the middle of the stack at 5000 K, held it at 3200 K for 4.5 ps, cooled it to 1400 K in 9 ps and then to 100 K, and relaxed it. r²SCAN in VASP at 420 eV (PAW, Γ point, dipole correction) then relaxed it for up to 12 steps, towards 0.12 eV/Å. Atoms tagged 0 stayed where the potentials put them, and those tagged 2 moved as one body. A threshold shift is the vacuum step of a blank, which is the same stack with a layer of HfO₂, less this stack's. The learned potential is poor for open 4f shells, so it melted Lu in place of Yb, and only the DFT relaxation tells the two apart. There Yb is trivalent, with its 4f electrons held in the core, so their levels are left out of the gap. Our DFT code has no PAW file of Eu, Gd or Yb with 4f in the core, so VASP calculated these cells. The undoped ones are our DFT code's.", "check_against_measurements": "This method missed its check: for six elements, differences between mean shifts were 0.32 V off, where 0.25 was allowed and predicting no change gives 0.44. That supports a large change's direction, and not its size. The other quantities are unchecked. No measured shift was compared for W. No measured shift was compared for Yb.", "limits": "There is no silicon channel, gate metal or fixed charge, and the layer was put at the interface by hand. The potentials have no explicit long-range electrostatics. PET-MAD's energies favour large dipoles more than r²SCAN's do, so it probably exaggerates differences between layers. The slab's free faces can set its gap. The melt's height is fixed by an assumed volume for each oxide, which the added thickness mostly repeats.", "note": "This is one small glass. Its step scatters from glass to glass by 0.6 to 1.2 V, depending on the layer, so only the mean of many is a prediction. A state's shares are of its weight inside VASP's PAW spheres, and another division would give other shares.", "zero_of_the_shifts": "The blank only adds HfO₂ to HfO₂, which should shift nothing, yet its vacuum step lies 0.26 ± 0.05 V from that of the stack with no layer, for an unknown cause. So the zero of these shifts is unsure by about that much, and those from the blank were mostly more negative than the measured ones. This layer's mean shift is negative from the blank and positive from the stack with no layer, so the calculation doesn't show which way it moves a threshold.", "threshold_shift_of_all_cells_V": {"mean": -0.183, "standard_error": 0.09, "cells": 126, "mean_from_the_stack_with_no_layer": 0.083}, "r2SCAN": {"vacuum_step_hafnia_less_silica_eV": 1.233, "slab_gap_eV": 2.572, "highest_filled_state_shares": {"O": 0.92, "Si": 0.0, "Hf": 0.08, "W": 0.0, "Yb": 0.0}, "lowest_empty_state_shares": {"O": 0.53, "Si": 0.42, "Hf": 0.01, "W": 0.05, "Yb": 0.0}, "threshold_shift_V": -2.91, "largest_force_left_eV_per_angstrom": 0.46, "dopants": {"W": {"effective_coordination_number": 4.01, "oxygen_bond_angstrom": 1.798, "share_of_its_oxygens_on_Si": 0.04, "share_of_its_oxygens_on_Hf": 0.58}, "Yb": {"effective_coordination_number": 5.87, "oxygen_bond_angstrom": 2.222, "share_of_its_oxygens_on_Si": 0.15, "share_of_its_oxygens_on_Hf": 0.38}}, "Si_O_Si_bridges": 47, "oxygens_on_one_Si": 2, "O_O_bonds": 0}, "structure_from_the_learned_potentials": {"cell_angstrom": [10.5, 10.5, 30.0], "elements": "O O O O Si O O Si Si Si O O Si O O O O Si Si O O O O O Si Si O Si O O O O O Si Si Si O Si Si Si Si O O O O O O Si O O O O O O O O O O Si Si Si O O Si O O Si O O O Si O O O Hf O O Hf O O O Hf O O Hf O Hf Hf O O O O Hf Hf Hf O O O Hf Hf O O O O O O O Hf Hf Hf Hf O O Hf Hf O O O O Hf O O Hf Hf O Hf O Hf O O O Hf O O O O O O Hf O O O O O O O O O O W Yb O W O O W W O O W O O O O O O W O O O O O Yb", "tags": "01001011111001110110111010011010100000000111001001101010000100000110111021211212122221222112111221122222221111111222111112112112121212122222121111111111111111111111111111111", "positions_angstrom": [[6.782, 2.084, 7.244], [9.424, 8.612, 10.082], [2.41, 1.189, 8.041], [6.141, 0.869, 5.004], [1.444, 6.356, 11.65], [6.708, 7.78, 6.272], [5.476, 7.348, 11.915], [10.431, 0.843, 11.308], [0.012, 5.314, 9.515], [6.585, 8.53, 11.832], [2.506, 3.017, 11.551], [4.824, 8.987, 5.125], [7.979, 6.825, 6.691], [5.008, 2.108, 11.698], [4.584, 6.127, 9.739], [1.241, 6.25, 10.045], [10.348, 5.186, 7.926], [2.471, 0.33, 9.451], [8.115, 8.558, 9.151], [9.706, 1.882, 7.646], [1.331, 0.775, 10.476], [5.275, 5.689, 16.619], [9.283, 6.02, 10.394], [5.014, 4.557, 7.441], [5.277, 0.745, 10.85], [10.426, 5.354, 6.31], [1.465, 5.712, 5.859], [0.965, 3.5, 11.533], [2.18, 9.294, 9.029], [2.702, 5.34, 8.136], [0.333, 3.825, 10.062], [10.083, 3.88, 5.754], [0.032, 2.303, 12.095], [9.359, 0.531, 8.481], [7.016, 2.098, 5.631], [4.957, 0.007, 5.732], [5.346, 5.989, 5.182], [6.513, 0.741, 8.101], [1.21, 9.049, 7.764], [5.143, 7.518, 5.792], [9.977, 2.309, 6.1], [6.794, 8.52, 9.991], [10.119, 10.199, 12.353], [1.0, 4.94, 12.33], [9.336, 6.486, 5.815], [7.905, 10.429, 8.12], [3.883, 0.317, 10.184], [2.366, 6.455, 7.009], [0.948, 1.643, 5.765], [6.054, 4.124, 14.37], [6.244, 1.133, 9.608], [7.331, 5.355, 6.88], [0.299, 7.478, 12.124], [8.602, 1.874, 5.291], [4.117, 3.553, 9.648], [1.222, 7.476, 7.555], [6.362, 3.542, 5.231], [3.753, 7.246, 6.655], [2.174, 0.802, 6.445], [4.418, 6.292, 11.367], [5.979, 4.816, 6.161], [10.334, 9.829, 8.04], [5.356, 10.391, 7.33], [4.13, 4.898, 8.757], [1.809, 9.721, 6.417], [2.95, 6.849, 11.863], [4.061, 3.36, 11.277], [3.577, 0.885, 5.625], [9.332, 0.874, 10.052], [4.557, 4.763, 11.925], [9.389, 7.441, 11.232], [8.545, 7.534, 8.01], [7.496, 5.574, 23.169], [5.754, 9.453, 20.931], [2.244, 6.693, 23.466], [2.378, 6.85, 21.151], [4.11, 3.495, 16.662], [9.246, 1.442, 23.467], [1.699, 8.921, 15.901], [7.494, 8.1, 22.977], [4.561, 7.907, 18.804], [3.994, 4.11, 24.566], [3.986, 2.853, 22.983], [5.744, 8.066, 24.929], [2.244, 1.444, 23.467], [4.49, 2.387, 19.026], [5.746, 6.692, 23.461], [3.993, 9.359, 24.564], [2.247, 5.259, 24.996], [9.431, 1.806, 21.383], [2.819, 10.089, 18.194], [0.491, 8.1, 22.98], [7.438, 5.842, 20.59], [6.059, 7.525, 17.468], [3.871, 2.931, 20.851], [5.747, 5.258, 24.99], [0.492, 2.85, 22.985], [6.862, 3.322, 17.036], [7.66, 2.994, 15.346], [5.745, 1.442, 23.466], [9.245, 2.815, 24.938], [2.242, 8.066, 24.935], [5.744, 0.006, 24.992], [2.245, 0.008, 24.994], [3.994, 0.327, 23.174], [7.494, 2.85, 22.982], [5.784, 6.658, 21.34], [5.558, 4.229, 18.264], [7.57, 2.516, 20.863], [10.482, 3.587, 20.94], [2.204, 5.35, 19.262], [10.012, 5.106, 16.92], [7.392, 0.976, 19.469], [0.494, 9.355, 24.564], [7.495, 9.354, 24.563], [9.245, 0.005, 24.994], [9.557, 3.167, 19.187], [6.653, 8.89, 13.609], [8.711, 4.366, 21.297], [1.582, 0.076, 19.909], [8.619, 4.717, 14.569], [7.495, 0.325, 23.176], [0.035, 2.996, 17.539], [4.197, 8.048, 20.809], [9.244, 8.063, 24.932], [0.39, 7.508, 20.848], [2.023, 3.958, 20.787], [7.496, 4.108, 24.562], [5.69, 1.907, 21.426], [9.244, 5.257, 24.992], [7.395, 8.554, 18.743], [0.495, 4.107, 24.569], [2.138, 7.079, 17.988], [5.744, 2.818, 24.934], [0.323, 5.693, 19.933], [0.495, 0.324, 23.174], [0.497, 5.572, 23.176], [2.243, 2.817, 24.939], [9.247, 6.691, 23.462], [3.986, 8.102, 22.98], [8.661, 9.588, 21.067], [3.994, 5.576, 23.175], [1.548, 2.112, 15.843], [1.816, 3.943, 17.932], [0.359, 9.051, 19.683], [7.034, 1.147, 14.627], [4.316, 8.166, 16.278], [3.601, 2.984, 14.086], [7.82, 6.97, 16.222], [9.214, 6.026, 15.637], [3.028, 1.882, 17.639], [9.096, 9.663, 15.005], [7.347, 9.897, 14.908], [9.043, 6.921, 21.324], [8.08, 7.774, 12.086], [7.296, 9.775, 20.059], [4.559, 4.583, 15.237], [3.484, 5.699, 14.495], [6.574, 4.011, 20.033], [2.741, 1.511, 14.675], [10.314, 7.122, 14.782], [2.404, 1.509, 21.205], [5.946, 10.069, 11.704], [1.08, 1.474, 18.503], [6.762, 6.01, 18.666], [2.024, 0.235, 13.64], [2.847, 8.527, 17.197], [4.109, 4.846, 19.637], [3.844, 0.754, 15.818], [2.869, 9.436, 20.784], [9.344, 2.385, 16.079], [6.594, 9.39, 16.407], [0.441, 9.152, 13.998]]}, "structure_after_r2SCAN": {"cell_angstrom": [10.5, 10.5, 30.0], "elements": "O O O O Si O O Si Si Si O O Si O O O O Si Si O O O O O Si Si O Si O O O O O Si Si Si O Si Si Si Si O O O O O O Si O O O O O O O O O O Si Si Si O O Si O O Si O O O Si O O O Hf O O Hf O O O Hf O O Hf O Hf Hf O O O O Hf Hf Hf O O O Hf Hf O O O O O O O Hf Hf Hf Hf O O Hf Hf O O O O Hf O O Hf Hf O Hf O Hf O O O Hf O O O O O O Hf O O O O O O O O O O W Yb O W O O W W O O W O O O O O O W O O O O O Yb", "tags": "01001011111001110110111010011010100000000111001001101010000100000110111021211212122221222112111221122222221111111222111112112112121212122222121111111111111111111111111111111", "positions_angstrom": [[6.782, 2.084, 7.244], [9.429, 8.588, 10.085], [2.41, 1.189, 8.041], [6.141, 0.869, 5.004], [1.427, 6.33, 11.664], [6.708, 7.78, 6.272], [5.456, 7.334, 11.916], [10.405, 0.794, 11.325], [-0.037, 5.305, 9.528], [6.555, 8.527, 11.919], [2.472, 2.989, 11.424], [4.824, 8.987, 5.125], [7.979, 6.825, 6.691], [4.996, 2.112, 11.687], [4.58, 6.133, 9.728], [1.202, 6.224, 10.054], [10.348, 5.186, 7.926], [2.469, 0.32, 9.462], [8.104, 8.535, 9.177], [9.706, 1.882, 7.646], [1.298, 0.715, 10.466], [4.926, 5.693, 16.685], [9.234, 6.03, 10.392], [5.014, 4.557, 7.441], [5.275, 0.741, 10.864], [10.426, 5.354, 6.31], [1.465, 5.712, 5.859], [0.936, 3.469, 11.512], [2.209, 9.288, 9.003], [2.702, 5.34, 8.136], [0.256, 3.809, 10.061], [10.083, 3.88, 5.754], [0.03, 2.263, 12.089], [9.359, 0.531, 8.481], [7.016, 2.098, 5.631], [4.957, 0.007, 5.732], [5.346, 5.989, 5.182], [6.513, 0.741, 8.101], [1.21, 9.049, 7.764], [5.143, 7.518, 5.792], [9.977, 2.309, 6.1], [6.786, 8.498, 10.008], [10.051, 10.142, 12.341], [0.999, 4.899, 12.32], [9.336, 6.486, 5.815], [7.905, 10.429, 8.12], [3.876, 0.308, 10.202], [2.366, 6.455, 7.009], [0.948, 1.643, 5.765], [5.718, 4.104, 14.435], [6.226, 1.121, 9.603], [7.331, 5.355, 6.88], [0.271, 7.431, 12.148], [8.602, 1.874, 5.291], [4.144, 3.551, 9.633], [1.222, 7.476, 7.555], [6.362, 3.542, 5.231], [3.753, 7.246, 6.655], [2.174, 0.802, 6.445], [4.393, 6.292, 11.359], [5.979, 4.816, 6.161], [10.334, 9.829, 8.04], [5.356, 10.391, 7.33], [4.13, 4.898, 8.757], [1.809, 9.721, 6.417], [2.925, 6.856, 11.821], [4.036, 3.351, 11.265], [3.577, 0.885, 5.625], [9.321, 0.868, 10.049], [4.492, 4.763, 11.915], [9.368, 7.44, 11.264], [8.545, 7.534, 8.01], [6.953, 5.49, 23.221], [5.385, 9.251, 21.126], [1.701, 6.609, 23.518], [1.849, 6.878, 21.188], [3.674, 3.512, 16.677], [8.703, 1.357, 23.519], [1.517, 8.827, 15.908], [6.951, 8.016, 23.029], [4.185, 7.903, 18.846], [3.451, 4.025, 24.618], [3.443, 2.769, 23.034], [5.201, 7.982, 24.98], [1.701, 1.36, 23.519], [4.006, 2.393, 19.104], [5.203, 6.608, 23.512], [3.45, 9.274, 24.615], [1.704, 5.175, 25.047], [8.883, 1.739, 21.457], [2.517, 10.054, 18.191], [-0.052, 8.015, 23.031], [6.923, 5.728, 20.711], [5.76, 7.5, 17.576], [3.325, 2.879, 20.924], [5.204, 5.174, 25.041], [-0.051, 2.766, 23.036], [6.395, 3.295, 17.115], [7.26, 2.976, 15.466], [5.202, 1.358, 23.517], [8.702, 2.73, 24.989], [1.699, 7.982, 24.987], [5.201, -0.078, 25.044], [1.702, -0.076, 25.045], [3.451, 0.243, 23.225], [6.951, 2.766, 23.033], [5.247, 6.532, 21.417], [5.067, 4.214, 18.364], [7.023, 2.426, 20.966], [9.991, 3.502, 21.054], [1.701, 5.31, 19.338], [9.761, 5.056, 16.958], [6.949, 0.816, 19.668], [-0.049, 9.271, 24.616], [6.952, 9.27, 24.614], [8.702, -0.08, 25.046], [9.254, 3.082, 19.244], [6.566, 8.841, 13.666], [8.204, 4.252, 21.336], [1.234, -0.004, 19.884], [8.26, 4.675, 14.666], [6.952, 0.241, 23.227], [-0.309, 2.91, 17.604], [3.732, 7.954, 20.877], [8.701, 7.979, 24.984], [-0.166, 7.487, 20.912], [1.521, 3.956, 20.887], [6.953, 4.024, 24.614], [5.134, 1.845, 21.487], [8.7, 5.173, 25.043], [7.034, 8.434, 18.937], [-0.048, 4.022, 24.62], [1.888, 6.965, 17.984], [5.2, 2.733, 24.985], [-0.167, 5.716, 19.963], [-0.048, 0.239, 23.226], [-0.046, 5.488, 23.227], [1.7, 2.733, 24.991], [8.703, 6.607, 23.514], [3.443, 8.018, 23.031], [8.419, 9.412, 21.198], [3.45, 5.492, 23.226], [1.224, 2.086, 15.802], [1.452, 3.847, 18.033], [0.059, 8.961, 19.678], [6.758, 1.113, 14.697], [4.141, 8.172, 16.326], [3.316, 2.972, 14.021], [7.528, 6.896, 16.404], [8.909, 5.986, 15.711], [2.694, 1.825, 17.626], [8.945, 9.738, 15.084], [7.174, 9.883, 15.013], [8.504, 6.81, 21.391], [8.066, 7.796, 12.117], [6.946, 9.621, 20.297], [4.224, 4.613, 15.305], [3.132, 5.691, 14.502], [6.091, 3.917, 20.082], [2.48, 1.507, 14.67], [9.959, 7.112, 14.786], [1.841, 1.474, 21.229], [5.96, 10.075, 11.72], [0.729, 1.343, 18.425], [6.287, 5.947, 18.784], [1.854, 0.184, 13.619], [2.642, 8.449, 17.268], [3.62, 4.845, 19.69], [3.601, 0.78, 15.83], [2.615, 9.486, 20.742], [8.933, 2.368, 16.172], [6.445, 9.365, 16.526], [0.259, 9.102, 14.101]]}, "run_times": ["melt and quench of 2 cells with the learned potential PET-MAD, 64 runs (173 atoms): 2,274 to 6,916 s each on 4 vCPUs (AMD EPYC, Intel Xeon).", "r²SCAN relaxation in VASP, 128 runs (173 atoms): 1,358 to 14,206 s each on 16 vCPUs (AMD EPYC, Intel Xeon).", "HSE06 single point in VASP, 4 runs (173 atoms): 2,264 to 3,886 s each on 16 vCPUs (AMD EPYC, Intel Xeon)."]}